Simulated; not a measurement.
{"series": "On amorphous GaF₃, one Ga atom takes one acac after another", "what_changes": "their number", "about": "These values are gathered from the members' own records, and the series may have further members that aren't given here. A pair of members is compared in the methods that have both. The methods disagree on it if two put it in opposite orders, each by more than any stated margin, and it's otherwise too close to tell if one is within that margin. Signs are counted likewise. A percentage is null where the mean size is within the margin. Agreement between methods doesn't show that they're right.", "quantities": [{"quantity": "the energy to take up the last ligand from its acid, in eV", "methods_and_checks": ["A model of a step in thermal atomic layer etching. Materials and reagents are varied systematically, so this pair needn't be a known or workable etch. Each value is the energy of its equation's right side less the left, so a large positive one is a very unfavourable step. What isn't in square brackets is a gas. Each gas is the one written molecule, though some would condense or form dimers, as those of Al and Ga do strongly. Plane-wave PAW DFT, with no zero-point terms. Learned potentials proposed the structures, r²SCAN+rVV10 converged them, and any other method is a single point on those. RPBE has no dispersion term, so can put a state that dispersion binds, as it does a large adsorbed molecule, far too high. This sort missed our check against the temperatures at which chlorosilanes and TiCl₄ begin to etch fluoride powders, which tests only an order. Over 17 cases, the energy of an atom's whole removal from one flat face in r²SCAN+rVV10 put 28 of 38 like pairs (74%) in the measured order, where the mark was 75% and chance gives 50%. Those cases rest on seven slabs, and no other ligand or sort of surface was tested. With two or more ligands on the atom, one search alone can miss a far lower form. "], "members": [{"member": "1", "note": "[surface] + Hacac → [Ga with 1 acac] + HF. acac is acetylacetonate. Its own record lists a doubt.", "r²SCAN+rVV10": -0.98, "HSE06-D3(BJ)": -0.95, "rev-vdW-DF2": -0.84, "RPBE": -0.29, "ωB97M-V": -1.04}, {"member": "2", "note": "[Ga with 1 acac] + Hacac → [Ga with 2 acac] + HF. acac is acetylacetonate. By a learned potential, the surface with 2 acac on its Ga atom and 2 F fewer is metastable by about 0.3 eV. Its own record lists a doubt.", "r²SCAN+rVV10": -0.31, "HSE06-D3(BJ)": -0.16, "rev-vdW-DF2": -0.09, "RPBE": 1.16, "ωB97M-V": -0.38}, {"member": "3", "note": "[Ga with 2 acac] + Hacac → [Ga with 3 acac] + HF. acac is acetylacetonate. By a learned potential, the surface with 2 acac on its Ga atom and 2 F fewer is metastable by about 0.3 eV. Its own record lists a doubt.", "r²SCAN+rVV10": 0.21, "HSE06-D3(BJ)": 0.15, "rev-vdW-DF2": 0.19, "RPBE": 1.27, "ωB97M-V": 0.02}], "agreement": {"margin": 0.03, "all methods but RPBE": {"on_each_member's_sign": {"agree": 2, "disagree": 0, "too_close_to_tell": 1}, "on_each_pair's_order": {"agree": 3, "disagree": 0}}, "all methods": {"on_each_member's_sign": {"agree": 1, "disagree": 1, "too_close_to_tell": 1}, "on_each_pair's_order": {"agree": 3, "disagree": 0}}, "HSE06-D3(BJ) against r²SCAN+rVV10": {"on_each_member's_sign": {"agree": 3, "disagree": 0}, "on_each_pair's_order": {"agree": 3, "disagree": 0}, "mean_difference": 0.04, "mean_absolute_difference_as_percent_of_the_mean_size": 16.0, "mean_absolute_difference_in_changes_between_members_as_percent_of_their_mean_size": 17.6}, "rev-vdW-DF2 against r²SCAN+rVV10": {"on_each_member's_sign": {"agree": 3, "disagree": 0}, "on_each_pair's_order": {"agree": 3, "disagree": 0}, "mean_difference": 0.113, "mean_absolute_difference_as_percent_of_the_mean_size": 25.3, "mean_absolute_difference_in_changes_between_members_as_percent_of_their_mean_size": 20.2}, "ωB97M-V against r²SCAN+rVV10": {"on_each_member's_sign": {"agree": 2, "disagree": 0, "too_close_to_tell": 1}, "on_each_pair's_order": {"agree": 3, "disagree": 0}, "mean_difference": -0.107, "mean_absolute_difference_as_percent_of_the_mean_size": 21.3, "mean_absolute_difference_in_changes_between_members_as_percent_of_their_mean_size": 10.9}, "RPBE against r²SCAN+rVV10": {"on_each_member's_sign": {"agree": 2, "disagree": 1}, "on_each_pair's_order": {"agree": 3, "disagree": 0}, "mean_difference": 1.07, "mean_absolute_difference_as_percent_of_the_mean_size": 214.7, "mean_absolute_difference_in_changes_between_members_as_percent_of_their_mean_size": 65.5}}}, {"quantity": "the energy for the atom to leave with its ligands, in eV", "methods_and_checks": ["A model of a step in thermal atomic layer etching. Materials and reagents are varied systematically, so this pair needn't be a known or workable etch. Each value is the energy of its equation's right side less the left, so a large positive one is a very unfavourable step. What isn't in square brackets is a gas. Each gas is the one written molecule, though some would condense or form dimers, as those of Al and Ga do strongly. Plane-wave PAW DFT, with no zero-point terms. Learned potentials proposed the structures, r²SCAN+rVV10 converged them, and any other method is a single point on those. RPBE has no dispersion term, so can put a state that dispersion binds, as it does a large adsorbed molecule, far too high. This sort missed our check against the temperatures at which chlorosilanes and TiCl₄ begin to etch fluoride powders, which tests only an order. Over 17 cases, the energy of an atom's whole removal from one flat face in r²SCAN+rVV10 put 28 of 38 like pairs (74%) in the measured order, where the mark was 75% and chance gives 50%. Those cases rest on seven slabs, and no other ligand or sort of surface was tested. With two or more ligands on the atom, one search alone can miss a far lower form. "], "members": [{"member": "1", "note": "[Ga with 1 acac] → [vacancy] + GaF₂(acac). In r²SCAN+rVV10 the vacancy can heal by 0.1 eV. Its own record lists a doubt.", "r²SCAN+rVV10": 2.99, "HSE06-D3(BJ)": 2.66, "rev-vdW-DF2": 2.39, "RPBE": 1.25, "ωB97M-V": 2.91}, {"member": "2", "note": "[Ga with 2 acac] → [vacancy] + GaF(acac)₂. By a learned potential, the surface with 2 acac on its Ga atom and 2 F fewer is metastable by about 0.3 eV. In r²SCAN+rVV10 the vacancy can heal by 0.1 eV. Its own record lists a doubt.", "r²SCAN+rVV10": 3.26, "HSE06-D3(BJ)": 2.83, "rev-vdW-DF2": 2.55, "RPBE": 0.38, "ωB97M-V": 3.22}, {"member": "3", "note": "[Ga with 3 acac] → [vacancy] + Ga(acac)₃. In r²SCAN+rVV10 the vacancy can heal by 0.1 eV. Its own record lists a doubt.", "r²SCAN+rVV10": 2.89, "HSE06-D3(BJ)": 2.58, "rev-vdW-DF2": 2.3, "RPBE": -0.61, "ωB97M-V": 3.01}], "agreement": {"margin": 0.03, "all methods but RPBE": {"on_each_member's_sign": {"agree": 3, "disagree": 0}, "on_each_pair's_order": {"agree": 2, "disagree": 1}}, "all methods": {"on_each_member's_sign": {"agree": 2, "disagree": 1}, "on_each_pair's_order": {"agree": 1, "disagree": 2}}, "HSE06-D3(BJ) against r²SCAN+rVV10": {"on_each_member's_sign": {"agree": 3, "disagree": 0}, "on_each_pair's_order": {"agree": 3, "disagree": 0}, "mean_difference": -0.357, "mean_absolute_difference_as_percent_of_the_mean_size": 11.7, "mean_absolute_difference_in_changes_between_members_as_percent_of_their_mean_size": 32.4}, "rev-vdW-DF2 against r²SCAN+rVV10": {"on_each_member's_sign": {"agree": 3, "disagree": 0}, "on_each_pair's_order": {"agree": 3, "disagree": 0}, "mean_difference": -0.633, "mean_absolute_difference_as_percent_of_the_mean_size": 20.8, "mean_absolute_difference_in_changes_between_members_as_percent_of_their_mean_size": 32.4}, "ωB97M-V against r²SCAN+rVV10": {"on_each_member's_sign": {"agree": 3, "disagree": 0}, "on_each_pair's_order": {"agree": 2, "disagree": 1}, "mean_difference": 0.0, "mean_absolute_difference_as_percent_of_the_mean_size": 2.6, "mean_absolute_difference_in_changes_between_members_as_percent_of_their_mean_size": 54.1}, "RPBE against r²SCAN+rVV10": {"on_each_member's_sign": {"agree": 2, "disagree": 1}, "on_each_pair's_order": {"agree": 2, "disagree": 1}, "mean_difference": -2.71, "mean_absolute_difference_as_percent_of_the_mean_size": 88.8, "mean_absolute_difference_in_changes_between_members_as_percent_of_their_mean_size": 475.7}}}, {"quantity": "the energy of the whole removal from this site, in eV", "methods_and_checks": ["A model of a step in thermal atomic layer etching. Materials and reagents are varied systematically, so this pair needn't be a known or workable etch. Each value is the energy of its equation's right side less the left, so a large positive one is a very unfavourable step. What isn't in square brackets is a gas. Each gas is the one written molecule, though some would condense or form dimers, as those of Al and Ga do strongly. Plane-wave PAW DFT, with no zero-point terms. Learned potentials proposed the structures, r²SCAN+rVV10 converged them, and any other method is a single point on those. RPBE has no dispersion term, so can put a state that dispersion binds, as it does a large adsorbed molecule, far too high. This sort missed our check against the temperatures at which chlorosilanes and TiCl₄ begin to etch fluoride powders, which tests only an order. Over 17 cases, the energy of an atom's whole removal from one flat face in r²SCAN+rVV10 put 28 of 38 like pairs (74%) in the measured order, where the mark was 75% and chance gives 50%. Those cases rest on seven slabs, and no other ligand or sort of surface was tested. With two or more ligands on the atom, one search alone can miss a far lower form. "], "members": [{"member": "1", "note": "[surface] + Hacac → [vacancy] + GaF₂(acac) + HF. In r²SCAN+rVV10 the vacancy can heal by 0.1 eV. Its own record lists a doubt.", "r²SCAN+rVV10": 2.01, "HSE06-D3(BJ)": 1.71, "rev-vdW-DF2": 1.54, "RPBE": 0.96, "ωB97M-V": 1.87}, {"member": "2", "note": "[surface] + 2 Hacac → [vacancy] + GaF(acac)₂ + 2 HF. In r²SCAN+rVV10 the vacancy can heal by 0.1 eV. Its own record lists a doubt.", "r²SCAN+rVV10": 1.97, "HSE06-D3(BJ)": 1.72, "rev-vdW-DF2": 1.62, "RPBE": 1.24, "ωB97M-V": 1.8}, {"member": "3", "note": "[surface] + 3 Hacac → [vacancy] + Ga(acac)₃ + 3 HF. In r²SCAN+rVV10 the vacancy can heal by 0.1 eV. Its own record lists a doubt.", "r²SCAN+rVV10": 1.82, "HSE06-D3(BJ)": 1.62, "rev-vdW-DF2": 1.55, "RPBE": 1.52, "ωB97M-V": 1.61}], "agreement": {"margin": 0.03, "all methods but RPBE": {"on_each_member's_sign": {"agree": 3, "disagree": 0}, "on_each_pair's_order": {"agree": 1, "disagree": 1, "too_close_to_tell": 1}}, "all methods": {"on_each_member's_sign": {"agree": 3, "disagree": 0}, "on_each_pair's_order": {"agree": 0, "disagree": 3}}, "HSE06-D3(BJ) against r²SCAN+rVV10": {"on_each_member's_sign": {"agree": 3, "disagree": 0}, "on_each_pair's_order": {"agree": 2, "disagree": 0, "too_close_to_tell": 1}, "mean_difference": -0.25, "mean_absolute_difference_as_percent_of_the_mean_size": 12.9, "mean_absolute_difference_in_changes_between_members_as_percent_of_their_mean_size": 52.6}, "rev-vdW-DF2 against r²SCAN+rVV10": {"on_each_member's_sign": {"agree": 3, "disagree": 0}, "on_each_pair's_order": {"agree": 1, "disagree": 1, "too_close_to_tell": 1}, "mean_difference": -0.363, "mean_absolute_difference_as_percent_of_the_mean_size": 18.8, "mean_absolute_difference_in_changes_between_members_as_percent_of_their_mean_size": 105.3}, "ωB97M-V against r²SCAN+rVV10": {"on_each_member's_sign": {"agree": 3, "disagree": 0}, "on_each_pair's_order": {"agree": 3, "disagree": 0}, "mean_difference": -0.173, "mean_absolute_difference_as_percent_of_the_mean_size": 9.0, "mean_absolute_difference_in_changes_between_members_as_percent_of_their_mean_size": 36.8}, "RPBE against r²SCAN+rVV10": {"on_each_member's_sign": {"agree": 3, "disagree": 0}, "on_each_pair's_order": {"agree": 0, "disagree": 3}, "mean_difference": -0.693, "mean_absolute_difference_as_percent_of_the_mean_size": 35.9, "mean_absolute_difference_in_changes_between_members_as_percent_of_their_mean_size": 394.7}}}, {"quantity": "the energy to take up the last ligand from another reagent, in eV", "methods_and_checks": ["A model of a step in thermal atomic layer etching. Materials and reagents are varied systematically, so this pair needn't be a known or workable etch. Each value is the energy of its equation's right side less the left, so a large positive one is a very unfavourable step. What isn't in square brackets is a gas. Each gas is the one written molecule, though some would condense or form dimers, as those of Al and Ga do strongly. Plane-wave PAW DFT, with no zero-point terms. Learned potentials proposed the structures, r²SCAN+rVV10 converged them, and any other method is a single point on those. RPBE has no dispersion term, so can put a state that dispersion binds, as it does a large adsorbed molecule, far too high. This sort missed our check against the temperatures at which chlorosilanes and TiCl₄ begin to etch fluoride powders, which tests only an order. Over 17 cases, the energy of an atom's whole removal from one flat face in r²SCAN+rVV10 put 28 of 38 like pairs (74%) in the measured order, where the mark was 75% and chance gives 50%. Those cases rest on seven slabs, and no other ligand or sort of surface was tested. With two or more ligands on the atom, one search alone can miss a far lower form. "], "members": [{"member": "1", "note": "[surface] + Sn(acac)₂ → [Ga with 1 acac] + SnF(acac). Its own record lists a doubt.", "r²SCAN+rVV10": -1.2, "HSE06-D3(BJ)": -1.18, "rev-vdW-DF2": -1.11, "RPBE": -0.86, "ωB97M-V": -1.19}, {"member": "2", "note": "[Ga with 1 acac] + Sn(acac)₂ → [Ga with 2 acac] + SnF(acac). By a learned potential, the surface with 2 acac on its Ga atom and 2 F fewer is metastable by about 0.3 eV. Its own record lists a doubt.", "r²SCAN+rVV10": -0.54, "HSE06-D3(BJ)": -0.39, "rev-vdW-DF2": -0.35, "RPBE": 0.59, "ωB97M-V": -0.52}, {"member": "3", "note": "[Ga with 2 acac] + Sn(acac)₂ → [Ga with 3 acac] + SnF(acac). By a learned potential, the surface with 2 acac on its Ga atom and 2 F fewer is metastable by about 0.3 eV. Its own record lists a doubt.", "r²SCAN+rVV10": -0.01, "HSE06-D3(BJ)": -0.08, "rev-vdW-DF2": -0.07, "RPBE": 0.7, "ωB97M-V": -0.13}], "agreement": {"margin": 0.03, "all methods but RPBE": {"on_each_member's_sign": {"agree": 2, "disagree": 0, "too_close_to_tell": 1}, "on_each_pair's_order": {"agree": 3, "disagree": 0}}, "all methods": {"on_each_member's_sign": {"agree": 1, "disagree": 2}, "on_each_pair's_order": {"agree": 3, "disagree": 0}}, "HSE06-D3(BJ) against r²SCAN+rVV10": {"on_each_member's_sign": {"agree": 2, "disagree": 0, "too_close_to_tell": 1}, "on_each_pair's_order": {"agree": 3, "disagree": 0}, "mean_difference": 0.0333, "mean_absolute_difference_as_percent_of_the_mean_size": 13.7, "mean_absolute_difference_in_changes_between_members_as_percent_of_their_mean_size": 18.5}, "rev-vdW-DF2 against r²SCAN+rVV10": {"on_each_member's_sign": {"agree": 2, "disagree": 0, "too_close_to_tell": 1}, "on_each_pair's_order": {"agree": 3, "disagree": 0}, "mean_difference": 0.0733, "mean_absolute_difference_as_percent_of_the_mean_size": 19.4, "mean_absolute_difference_in_changes_between_members_as_percent_of_their_mean_size": 21.0}, "ωB97M-V against r²SCAN+rVV10": {"on_each_member's_sign": {"agree": 2, "disagree": 0, "too_close_to_tell": 1}, "on_each_pair's_order": {"agree": 3, "disagree": 0}, "mean_difference": -0.03, "mean_absolute_difference_as_percent_of_the_mean_size": 8.6, "mean_absolute_difference_in_changes_between_members_as_percent_of_their_mean_size": 11.8}, "RPBE against r²SCAN+rVV10": {"on_each_member's_sign": {"agree": 1, "disagree": 1, "too_close_to_tell": 1}, "on_each_pair's_order": {"agree": 3, "disagree": 0}, "mean_difference": 0.727, "mean_absolute_difference_as_percent_of_the_mean_size": 124.6, "mean_absolute_difference_in_changes_between_members_as_percent_of_their_mean_size": 66.4}}}, {"quantity": "the energy of the whole removal from this site by that reagent, in eV", "methods_and_checks": ["A model of a step in thermal atomic layer etching. Materials and reagents are varied systematically, so this pair needn't be a known or workable etch. Each value is the energy of its equation's right side less the left, so a large positive one is a very unfavourable step. What isn't in square brackets is a gas. Each gas is the one written molecule, though some would condense or form dimers, as those of Al and Ga do strongly. Plane-wave PAW DFT, with no zero-point terms. Learned potentials proposed the structures, r²SCAN+rVV10 converged them, and any other method is a single point on those. RPBE has no dispersion term, so can put a state that dispersion binds, as it does a large adsorbed molecule, far too high. This sort missed our check against the temperatures at which chlorosilanes and TiCl₄ begin to etch fluoride powders, which tests only an order. Over 17 cases, the energy of an atom's whole removal from one flat face in r²SCAN+rVV10 put 28 of 38 like pairs (74%) in the measured order, where the mark was 75% and chance gives 50%. Those cases rest on seven slabs, and no other ligand or sort of surface was tested. With two or more ligands on the atom, one search alone can miss a far lower form. "], "members": [{"member": "1", "note": "[surface] + Sn(acac)₂ → [vacancy] + GaF₂(acac) + SnF(acac). In r²SCAN+rVV10 the vacancy can heal by 0.1 eV. Its own record lists a doubt.", "r²SCAN+rVV10": 1.78, "HSE06-D3(BJ)": 1.48, "rev-vdW-DF2": 1.28, "RPBE": 0.39, "ωB97M-V": 1.72}, {"member": "2", "note": "[surface] + 2 Sn(acac)₂ → [vacancy] + GaF(acac)₂ + 2 SnF(acac). In r²SCAN+rVV10 the vacancy can heal by 0.1 eV. Its own record lists a doubt.", "r²SCAN+rVV10": 1.52, "HSE06-D3(BJ)": 1.26, "rev-vdW-DF2": 1.09, "RPBE": 0.11, "ωB97M-V": 1.51}, {"member": "3", "note": "[surface] + 3 Sn(acac)₂ → [vacancy] + Ga(acac)₃ + 3 SnF(acac). In r²SCAN+rVV10 the vacancy can heal by 0.1 eV. Its own record lists a doubt.", "r²SCAN+rVV10": 1.14, "HSE06-D3(BJ)": 0.93, "rev-vdW-DF2": 0.77, "RPBE": -0.18, "ωB97M-V": 1.17}], "agreement": {"margin": 0.03, "all methods but RPBE": {"on_each_member's_sign": {"agree": 3, "disagree": 0}, "on_each_pair's_order": {"agree": 3, "disagree": 0}}, "all methods": {"on_each_member's_sign": {"agree": 2, "disagree": 1}, "on_each_pair's_order": {"agree": 3, "disagree": 0}}, "HSE06-D3(BJ) against r²SCAN+rVV10": {"on_each_member's_sign": {"agree": 3, "disagree": 0}, "on_each_pair's_order": {"agree": 3, "disagree": 0}, "mean_difference": -0.257, "mean_absolute_difference_as_percent_of_the_mean_size": 17.3, "mean_absolute_difference_in_changes_between_members_as_percent_of_their_mean_size": 14.1}, "rev-vdW-DF2 against r²SCAN+rVV10": {"on_each_member's_sign": {"agree": 3, "disagree": 0}, "on_each_pair's_order": {"agree": 3, "disagree": 0}, "mean_difference": -0.433, "mean_absolute_difference_as_percent_of_the_mean_size": 29.3, "mean_absolute_difference_in_changes_between_members_as_percent_of_their_mean_size": 20.3}, "ωB97M-V against r²SCAN+rVV10": {"on_each_member's_sign": {"agree": 3, "disagree": 0}, "on_each_pair's_order": {"agree": 3, "disagree": 0}, "mean_difference": -0.0133, "mean_absolute_difference_as_percent_of_the_mean_size": 2.3, "mean_absolute_difference_in_changes_between_members_as_percent_of_their_mean_size": 14.1}, "RPBE against r²SCAN+rVV10": {"on_each_member's_sign": {"agree": 2, "disagree": 1}, "on_each_pair's_order": {"agree": 3, "disagree": 0}, "mean_difference": -1.37, "mean_absolute_difference_as_percent_of_the_mean_size": 92.8, "mean_absolute_difference_in_changes_between_members_as_percent_of_their_mean_size": 14.1}}}]}